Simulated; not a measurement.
{"formula": "CsRbMoS4", "space_group": "P2_1/m", "property": "Bader charges", "method": {"name": "r²SCAN+rVV10, with Bader's analysis of the density", "program": "our DFT code", "known_error": "In our tests on over 100 crystals, our DFT code's and VASP's mean charges of an element differed by 0.01 e in the median, and by about 0.3 e at most, in perchlorates, where our DFT code's match a calculation with all the electrons."}, "notes": ["Sites are numbered by element in the order of the structure's list, and are given only where an element's atoms differ by 0.05 e or more.", "A Bader charge is not an oxidation state: in a salt it's usually smaller, and in an alloy it also counts how the atoms share the space.", "Our own script averages the atoms' charges, and gives any maximum of the density on a bond between two like atoms of a non-metal or metalloid to those atoms.", "The remaining notes are on the crystal's structure and ground state.", "The gap in r²SCAN+rVV10 is typically 20 to 30% too narrow, by our tests."], "structure": {"cell": {"a": 6.658, "b": 7.036, "c": 9.823, "beta": 108.25}, "sites": [["Cs", "2e", 0.2714, 0.25, 0.3877], ["Rb", "2e", 0.6922, 0.25, 0.9885], ["Mo", "2e", 0.1141, 0.25, 0.7722], ["S", "2e", 0.1952, 0.25, 0.0081], ["S", "2e", 0.7706, 0.25, 0.6732], ["S", "4f", 0.2496, -0.0013, 0.7047]], "relaxed_in": "r²SCAN+rVV10", "starting_structure": "a calculated one from the Alexandria database"}, "values": {"mean_charges_e": {"Cs": 0.84, "Rb": 0.83, "Mo": 1.62, "S": -0.82}, "charges_of_unlike_sites_e": {"S1": -0.89, "S2": -0.82, "S3": -0.79}, "mean_basin_volumes_Å3": {"Cs": 37.5, "Rb": 27.0, "Mo": 14.5, "S": 34.9}}, "ground_state": {"method": "r²SCAN+rVV10", "program": "our DFT code", "energy_above_hull_meV_per_atom": 5, "magnetic_order": "none"}, "run_times": {"this_property": ["Our DFT code, r²SCAN+rVV10 single point with Bader charges (14 atoms, 90 k-points): 7 s on 16 vCPUs (AMD EPYC)."]}}